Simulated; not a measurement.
{"material": "amorphous SiO₂/largely crystalline HfO₂ with an oxide layer of 75% Pb and 25% Th", "family": "dipole layers between amorphous silica and largely crystalline hafnia", "design": {"dopant": "Pb", "codopant": "Th", "share": 25}, "added_cations_1e14_per_cm2": {"Pb": 5.44, "Th": 1.81}, "method": "Learned potentials made this structure. NEP89 quenched the two films, and PET-MAD relaxed them, and then, with every mass set to 25 u, melted the middle of the stack at 5000 K, held it at 3200 K for 4.5 ps, cooled it to 1400 K in 9 ps and then to 100 K, and relaxed it. r²SCAN at 500 eV (PAW, Γ point, dipole correction) then relaxed it for up to 12 steps, towards 0.12 eV/Å. Atoms tagged 0 stayed where the potentials put them, and those tagged 2 moved as one body. The undoped stacks' and crystalline oxides' values were calculated beforehand in the DFT code, with the same PAW files. A threshold shift is the vacuum step of a blank, which is the same stack with a layer of HfO₂, less this stack's.", "check_against_measurements": "This method missed its check: for six elements, differences between mean shifts were 0.32 V off, where 0.25 was allowed and predicting no change gives 0.44. That supports a large change's direction, and not its size. The other quantities are unchecked. No measured shift was compared for Pb. No measured shift was compared for Th.", "limits": "There is no silicon channel, gate metal or fixed charge, and the layer was put at the interface by hand. The potentials have no explicit long-range electrostatics. PET-MAD's energies favour large dipoles more than r²SCAN's do, so it probably exaggerates differences between layers. The slab's free faces can set its gap. The melt's height is fixed by an assumed volume for each oxide, which the added thickness mostly repeats.", "note": "This is one small glass. Its step scatters from glass to glass by 0.6 to 1.2 V, depending on the layer, so only the mean of many is a prediction. A state's shares are as the DFT code divides it among the atoms, and another division would give other shares.", "zero_of_the_shifts": "The blank only adds HfO₂ to HfO₂, which should shift nothing, yet its vacuum step lies 0.26 ± 0.05 V from that of the stack with no layer, for an unknown cause. So the zero of these shifts is unsure by about that much, and those from the blank were mostly more negative than the measured ones.", "threshold_shift_of_all_cells_V": {"mean": -0.705, "standard_error": 0.078, "cells": 128, "mean_from_the_stack_with_no_layer": -0.44}, "r2SCAN": {"vacuum_step_hafnia_less_silica_eV": -2.392, "slab_gap_eV": 3.281, "highest_filled_state_shares": {"Si": 0.03, "O": 0.76, "Hf": 0.0, "Th": 0.0, "Pb": 0.2}, "lowest_empty_state_shares": {"Si": 0.01, "O": 0.4, "Hf": 0.03, "Th": 0.01, "Pb": 0.55}, "threshold_shift_V": 0.37, "largest_force_left_eV_per_angstrom": 0.235, "dopants": {"Pb": {"effective_coordination_number": 2.7, "oxygen_bond_angstrom": 2.303, "share_of_its_oxygens_on_Si": 0.75, "share_of_its_oxygens_on_Hf": 0.25}, "Th": {"effective_coordination_number": 6.03, "oxygen_bond_angstrom": 2.355, "share_of_its_oxygens_on_Si": 0.38, "share_of_its_oxygens_on_Hf": 0.69}}, "Si_O_Si_bridges": 43, "oxygens_on_one_Si": 11, "O_O_bonds": 0}, "structure_from_the_learned_potentials": {"cell_angstrom": [10.5, 10.5, 30.0], "elements": "Si O Si O Si O Si Si O O O Si O Si O O O Si O O O O Si O Si O O O O Si O O O O O O Si Si Si Si Si O O O O O Si O O O O O O O O O Si O O O Si Si O O O Si O Si O O Si Si O O Hf Hf O O Hf O Hf O O O O Hf Hf O Hf O Hf O O Hf O O O O O Hf O Hf O O O O Hf O O O O Hf O O Hf O O Hf Hf O O Hf O Hf Hf O Hf O O O Hf O O O Hf O O O O O O Hf Hf O O O Th O Pb O Pb Th O O O O O Pb Pb O Pb Pb", "tags": "010100001111110111111101100110010010111010000111100000100001010011010010121221122121122112221112211121211111221211112211122212121221221222121222111111111111111111", "positions_angstrom": [[3.743, 9.258, 7.403], [4.944, 3.954, 10.773], [0.996, 9.025, 6.562], [3.3, 8.664, 15.938], [5.669, 6.847, 7.569], [3.729, 0.395, 7.617], [1.188, 6.043, 6.242], [9.689, 3.949, 6.011], [8.614, 9.056, 12.404], [4.494, 1.213, 10.882], [8.91, 4.467, 12.459], [8.699, 1.462, 9.453], [1.802, 7.336, 10.322], [0.999, 6.16, 11.123], [6.398, 7.084, 8.994], [6.586, 8.633, 14.256], [4.148, 3.112, 12.96], [8.742, 6.052, 12.322], [0.381, 4.948, 10.13], [8.828, 0.406, 10.628], [5.603, 5.268, 13.11], [10.162, 6.706, 11.883], [3.985, 4.706, 6.364], [9.177, 1.924, 12.846], [3.722, 1.907, 13.915], [5.349, 4.508, 5.438], [6.988, 3.467, 7.272], [8.689, 2.853, 10.351], [2.368, 10.122, 10.588], [10.188, 5.199, 8.676], [9.614, 4.097, 7.638], [0.199, 9.118, 10.618], [8.946, 6.193, 8.961], [3.477, 3.138, 6.602], [7.334, 0.786, 15.381], [4.702, 2.614, 8.684], [5.441, 3.892, 12.312], [8.135, 8.438, 13.826], [4.114, 2.65, 10.17], [4.295, 1.884, 7.299], [8.368, 2.979, 11.989], [2.595, 9.152, 6.254], [4.532, 5.652, 7.614], [8.241, 4.316, 5.305], [0.747, 9.041, 8.172], [2.542, 2.889, 10.212], [6.414, 2.052, 15.802], [8.252, 8.564, 9.846], [8.332, 6.772, 13.729], [8.18, 1.117, 6.267], [0.695, 7.567, 5.895], [9.844, 1.242, 8.277], [0.072, 10.287, 6.073], [0.232, 5.026, 5.425], [3.303, 0.568, 13.084], [2.716, 5.594, 5.838], [6.854, 4.629, 6.12], [5.634, 1.477, 6.487], [7.288, 1.22, 8.678], [6.777, 2.965, 12.313], [9.772, 1.103, 6.625], [9.172, 9.375, 10.904], [5.046, 8.304, 7.066], [3.22, 8.6, 8.796], [7.608, 6.389, 11.2], [7.836, 7.04, 9.731], [6.85, 6.189, 6.63], [1.591, 8.932, 9.664], [0.929, 5.877, 7.853], [10.278, 2.436, 5.827], [3.66, 10.459, 11.519], [7.044, 1.832, 7.182], [7.096, 0.968, 20.298], [3.068, 2.998, 22.682], [5.447, 1.383, 19.252], [1.82, 6.49, 24.268], [5.923, 4.745, 24.692], [6.014, 8.518, 17.355], [2.932, 9.924, 20.57], [0.673, 4.741, 24.695], [1.82, 2.992, 24.268], [1.704, 1.169, 20.772], [8.318, 2.992, 22.682], [9.108, 4.708, 20.948], [3.491, 0.729, 16.798], [9.731, 8.24, 23.164], [7.07, 2.993, 24.269], [6.537, 6.154, 19.44], [2.756, 2.942, 20.62], [0.675, 8.241, 24.688], [4.482, 8.244, 23.164], [5.597, 9.994, 22.879], [0.803, 1.159, 17.081], [5.082, 4.762, 19.014], [2.02, 5.439, 12.108], [0.675, 1.243, 24.691], [8.317, 6.496, 22.682], [9.122, 9.056, 14.946], [4.236, 1.358, 21.029], [8.322, 6.616, 20.452], [3.116, 4.746, 24.64], [2.78, 6.603, 20.649], [0.346, 6.489, 22.879], [3.995, 2.869, 19.005], [9.467, 8.202, 21.078], [7.157, 8.475, 20.127], [8.468, 9.934, 20.553], [1.549, 4.973, 20.391], [0.348, 2.993, 22.878], [3.066, 9.992, 22.68], [9.546, 1.248, 21.002], [9.732, 4.741, 23.165], [1.183, 4.886, 17.256], [4.141, 4.702, 20.926], [0.349, 1.15, 19.147], [4.33, 8.193, 21.049], [8.367, 1.246, 24.64], [1.818, 9.991, 24.265], [1.954, 9.986, 16.945], [9.432, 10.182, 18.826], [4.578, 9.994, 19.219], [9.732, 1.243, 23.164], [5.924, 1.243, 24.694], [7.068, 6.493, 24.267], [8.205, 2.846, 20.518], [3.117, 8.243, 24.639], [5.434, 8.062, 19.193], [3.116, 1.244, 24.633], [3.951, 6.6, 18.97], [8.364, 4.744, 24.637], [4.482, 4.744, 23.165], [1.484, 2.898, 18.969], [8.367, 8.243, 24.64], [8.316, 9.994, 22.683], [0.164, 4.64, 18.944], [5.596, 2.993, 22.88], [3.067, 6.493, 22.682], [5.925, 8.246, 24.691], [6.956, 3.506, 15.525], [0.344, 9.992, 22.878], [9.467, 2.921, 18.954], [4.484, 1.243, 23.163], [7.07, 9.993, 24.269], [5.596, 6.495, 22.877], [5.028, 1.649, 14.89], [4.48, 9.111, 11.806], [5.267, 9.7, 15.686], [4.456, 4.536, 17.099], [9.088, 8.349, 17.218], [9.499, 6.297, 18.884], [1.4, 3.246, 11.981], [2.699, 2.958, 16.928], [1.802, 8.25, 20.66], [1.793, 10.093, 18.87], [5.979, 1.624, 17.33], [0.756, 8.3, 16.716], [6.485, 3.358, 19.622], [9.505, 0.943, 14.766], [1.939, 6.74, 15.752], [2.47, 2.473, 14.753], [4.232, 7.17, 10.829], [6.178, 5.536, 15.219]]}, "structure_after_r2SCAN": {"cell_angstrom": [10.5, 10.5, 30.0], "elements": "Si O Si O Si O Si Si O O O Si O Si O O O Si O O O O Si O Si O O O O Si O O O O O O Si Si Si Si Si O O O O O Si O O O O O O O O O Si O O O Si Si O O O Si O Si O O Si Si O O Hf Hf O O Hf O Hf O O O O Hf Hf O Hf O Hf O O Hf O O O O O Hf O Hf O O O O Hf O O O O Hf O O Hf O O Hf Hf O O Hf O Hf Hf O Hf O O O Hf O O O Hf O O O O O O Hf Hf O O O Th O Pb O Pb Th O O O O O Pb Pb O Pb Pb", "tags": "010100001111110111111101100110010010111010000111100000100001010011010010121221122121122112221112211121211111221211112211122212121221221222121222111111111111111111", "positions_angstrom": [[3.743, 9.258, 7.403], [5.102, 3.816, 10.834], [0.996, 9.025, 6.562], [3.165, 7.928, 15.412], [5.669, 6.847, 7.569], [3.729, 0.395, 7.617], [1.188, 6.043, 6.242], [9.689, 3.949, 6.011], [8.676, 9.029, 12.449], [4.571, 1.091, 10.775], [8.901, 4.373, 12.456], [8.701, 1.424, 9.452], [1.787, 7.286, 10.31], [0.97, 6.124, 11.116], [6.398, 7.084, 8.994], [6.49, 8.248, 13.97], [4.165, 2.818, 12.861], [8.724, 5.952, 12.286], [0.416, 4.899, 10.108], [8.806, 0.359, 10.624], [5.669, 4.885, 13.35], [10.08, 6.665, 11.752], [3.985, 4.706, 6.364], [9.359, 1.87, 12.861], [3.681, 1.602, 13.766], [5.349, 4.508, 5.438], [6.988, 3.467, 7.272], [8.727, 2.797, 10.37], [2.408, 10.03, 10.632], [10.188, 5.199, 8.676], [9.614, 4.097, 7.638], [0.209, 9.109, 10.613], [8.946, 6.193, 8.961], [3.477, 3.138, 6.602], [6.849, 0.357, 14.792], [4.702, 2.614, 8.684], [5.52, 3.626, 12.384], [8.088, 8.288, 13.765], [4.186, 2.582, 10.192], [4.295, 1.884, 7.299], [8.439, 2.849, 12.01], [2.595, 9.152, 6.254], [4.532, 5.652, 7.614], [8.241, 4.316, 5.305], [0.747, 9.041, 8.172], [2.63, 2.88, 10.286], [6.211, 1.501, 15.718], [8.242, 8.51, 9.917], [8.455, 6.659, 13.718], [8.18, 1.117, 6.267], [0.695, 7.567, 5.895], [9.844, 1.242, 8.277], [0.072, 10.287, 6.073], [0.232, 5.026, 5.425], [3.666, 0.166, 13.02], [2.716, 5.594, 5.838], [6.854, 4.629, 6.12], [5.634, 1.477, 6.487], [7.288, 1.22, 8.678], [6.864, 2.704, 12.397], [9.772, 1.103, 6.625], [9.183, 9.341, 10.93], [5.046, 8.304, 7.066], [3.22, 8.6, 8.796], [7.547, 6.286, 11.203], [7.822, 6.996, 9.762], [6.85, 6.189, 6.63], [1.596, 8.897, 9.663], [0.929, 5.877, 7.853], [10.278, 2.436, 5.827], [3.84, 10.264, 11.363], [7.044, 1.832, 7.182], [7.033, 0.042, 20.03], [2.962, 2.064, 22.374], [5.368, 0.488, 19.046], [1.713, 5.556, 23.96], [5.816, 3.81, 24.384], [5.77, 7.66, 16.984], [2.821, 8.996, 20.224], [0.566, 3.806, 24.387], [1.713, 2.058, 23.96], [1.628, 0.22, 20.438], [8.211, 2.057, 22.374], [9.035, 3.773, 20.657], [3.309, -0.086, 16.328], [9.625, 7.306, 22.856], [6.963, 2.058, 23.961], [6.469, 5.252, 19.123], [2.656, 2.032, 20.304], [0.568, 7.306, 24.38], [4.375, 7.31, 22.856], [5.49, 9.06, 22.571], [0.649, 0.288, 16.732], [5.03, 3.869, 18.781], [1.895, 5.447, 12.231], [0.568, 0.308, 24.383], [8.21, 5.561, 22.374], [8.872, 8.928, 15.031], [4.142, 0.451, 20.746], [8.257, 5.692, 20.115], [3.009, 3.812, 24.332], [2.694, 5.693, 20.338], [0.239, 5.554, 22.571], [3.915, 1.975, 18.704], [9.373, 7.273, 20.781], [7.11, 7.575, 19.698], [8.403, 9.0, 20.232], [1.486, 4.052, 20.06], [0.241, 2.058, 22.57], [2.959, 9.057, 22.372], [9.488, 0.314, 20.69], [9.626, 3.806, 22.857], [1.072, 3.905, 16.939], [4.055, 3.783, 20.658], [0.272, 0.225, 18.804], [4.235, 7.288, 20.739], [8.26, 0.312, 24.332], [1.712, 9.056, 23.957], [1.782, 9.14, 16.513], [9.357, 9.249, 18.498], [4.485, 9.113, 18.919], [9.626, 0.309, 22.856], [5.817, 0.308, 24.386], [6.961, 5.559, 23.959], [8.15, 1.914, 20.211], [3.01, 7.308, 24.331], [5.343, 7.178, 18.836], [3.01, 0.31, 24.325], [3.878, 5.694, 18.695], [8.257, 3.809, 24.329], [4.375, 3.81, 22.857], [1.402, 1.966, 18.671], [8.261, 7.309, 24.332], [8.21, 9.06, 22.375], [0.076, 3.703, 18.605], [5.489, 2.059, 22.572], [2.96, 5.559, 22.374], [5.818, 7.311, 24.383], [7.065, 2.832, 15.808], [0.237, 9.057, 22.57], [9.375, 1.98, 18.63], [4.378, 0.308, 22.855], [6.964, 9.059, 23.961], [5.489, 5.56, 22.569], [4.693, 1.672, 15.061], [4.702, 8.922, 11.416], [5.119, 9.126, 15.402], [4.461, 3.745, 16.876], [9.023, 7.527, 16.815], [9.434, 5.362, 18.59], [1.322, 3.141, 11.952], [2.613, 2.176, 16.618], [1.698, 7.333, 20.312], [1.739, 9.18, 18.461], [5.897, 0.65, 17.1], [0.636, 7.474, 16.124], [6.404, 2.429, 19.383], [9.114, 0.892, 14.849], [1.978, 6.025, 15.102], [2.245, 2.003, 14.386], [4.224, 6.982, 10.632], [6.25, 4.913, 15.47]]}, "run_times": ["melt and quench of 2 cells with the learned potential PET-MAD, 64 runs (162 atoms): 2,107 to 6,017 s each on 4 vCPUs (AMD EPYC, Intel Xeon).", "r²SCAN relaxation, 128 runs (162 atoms): 150 to 1,161 s each on 16 vCPUs (AMD EPYC, Intel Xeon).", "HSE06 single point, 4 runs (162 atoms): 513 to 1,019 s each on 16 vCPUs (AMD EPYC, Intel Xeon)."]}